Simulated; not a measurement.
{"formula": "HfTiCu4", "space_group": "Cmmm", "property": "magnetic moments under pressure", "method": {"name": "r²SCAN, from cells of slightly less and more volume with the shape and atoms relaxed, at 0 K", "program": "dft", "known_error": "In our tests of r²SCAN on three strongly magnetic metals, the net moment's fall with pressure was within 12% of the measured one in two of them, but three times too small in YFe₂, and in 29 crystals whose d ln m/d ln V was 1 or more, another meta-GGA found no magnetic order in half, and typically differed by a factor of two in the rest."}, "notes": ["The values leave out spin–orbit coupling.", "The remaining notes are on the crystal's structure and ground state.", "r²SCAN can give a metal moments that are too large, or that the real one lacks, and can choose the wrong order."], "values": {"log_moment_slope_with_log_volume": 0.97, "hydrostatic_bulk_modulus_GPa": 148}, "structure": {"cell": {"a": 4.527, "b": 8.26, "c": 4.516}, "sites": [["Hf", "2a", 0, 0, 0], ["Ti", "2c", 0.5, 0, 0.5], ["Cu", "4i", 0, 0.3264, 0], ["Cu", "4j", 0, 0.1796, 0.5]], "relaxed_in": "r²SCAN", "starting_structure": "a calculated one from the Alexandria database"}, "ground_state": {"method": "r²SCAN", "program": "dft", "energy_above_hull_meV_per_atom": 43, "magnetic_order": "antiferromagnetic"}, "notes_on_the_results": {"notes": ["With 2% less and more volume (steps of 0.02 in ln V), and the shape and atoms relaxed, in the same magnetic order, the pressure changes by +3.09 and −2.82 GPa, which is a bulk modulus of 148 GPa. Each 1% of volume changes a by 0.35%, b by 0.30% and c by 0.35%.", "The integral of the spin density's size, which is 0.22 μB per atom, changes by −1.88% when squeezed and by +1.98% when stretched, so d ln m/d ln V is 0.97."]}, "run_times": {"this_property": ["r²SCAN relaxation in a fixed cell, 8 runs (12 atoms, 540 k-points, spin-polarised): from 12 s (1 step) to 35 s (3 steps) on 16 vCPUs, summing to 3.0 min."]}}